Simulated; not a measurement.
{"formula": "MoIr2Pt", "space_group": "Ama2", "property": "optical response and colour of a metal", "method": {"name": "r²SCAN", "program": "dft", "known_error": "In our tests on 21 metals, its reflectance near 633 nm missed the measured one by 4 percentage points in the median, but by 19 to 28 in copper, TiN and AuAl₂, and in an earlier test by 38 in VN."}, "notes": ["The spectrum is that of independent particles, without local fields or spin–orbit coupling. The free electrons' damping isn't calculated, but taken as 0.1 eV. The transitions between bands are smeared by 0.1 eV, and their lifetimes, which would smooth peaks and dips, are left out.", "A reflectance is a flat surface's at normal incidence, and the colour is that of its mirror reflection in daylight. They and ε are means over polarisations. The film is free-standing and has that mean ε, and the sunlight is AM1.5G. The sphere is far smaller than the wavelength, and a value for a range is a mean over photon energy. The dip is the lowest clear local minimum from 390 to 750 nm, and its place is only rough.", "The lowest plasmon is taken as the first energy at which ε₁ rises through zero with an ε₂ under 2, or under 5 if that zero is sharp."], "values": {"unscreened_plasma_energy_of_free_electrons_eV": 3.81, "least_unscreened_plasma_energy_over_polarisations_eV": 3.03, "polarisation_of_plasmon_and_onset": "along c", "lowest_plasmon_eV": null, "interband_onset_eV": null, "reflectance_percent": {"450 nm": 63, "550 nm": 62, "633 nm": 60, "650 nm": 60}, "permittivity_at_633_nm": {"ε1": 13, "ε2": 40}, "dip_in_reflectance": {"wavelength_nm": 660, "reflectance_percent": 60}, "interband_ε2": {"0.5 eV": 130, "0.75 eV": 72, "1 eV": 52, "1.25 eV": 42, "1.5 eV": 39, "2 eV": 41, "3 eV": 37, "5 eV": 9.7}, "colour_CIELAB": {"L*": 83, "a*": 0, "b*": -2, "C*": 2}, "sunlight_absorbed_by_an_opaque_piece_percent": 35, "daylight_through_a_10_nm_film_percent": 9, "width_of_hyperbolic_range_eV": 0.0, "absorption_of_a_small_sphere_in_water_um2_per_um3": {"400 to 700 nm": 6.5, "700 to 1350 nm": 3.3}, "mean_interband_ε2_from_800_to_2500_nm": 60}, "structure": {"cell": {"a": 4.431, "b": 9.589, "c": 5.517}, "sites": [["Mo", "4b", 0.25, 0.1689, 0], ["Ir", "4b", 0.25, 0.1677, 0.4948], ["Ir", "4b", 0.25, 0.4199, 0.7508], ["Pt", "4b", 0.25, 0.4152, 0.2531]], "relaxed_in": "r²SCAN", "starting_structure": "a calculated one from the Open Quantum Materials Database"}, "ground_state": {"method": "r²SCAN", "program": "dft", "energy_above_hull_meV_per_atom": 76, "magnetic_order": "none"}, "notes_on_the_results": {"notes": ["The free electrons' plasma energy is 3.81 eV (3.0 along a, 4.0 along b and 4.3 along c). The plasmon is given for light polarised along c, where the crystal conducts best. That polarisation's ε₁ first rises through zero at 1.62 eV, but with an ε₂ of 32 that is too damped to count as a plasmon. That polarisation has no plasmon up to 24 eV.", "For light polarised along c, the ε₂ of the transitions between bands is already over 1 at 0.3 eV, the lowest energy that is looked at, so no onset is given.", "At 633 nm, depending on the polarisation, it reflects 65% along a, 58% along b and 58% along c, a contrast of 7 points.", "The absorption of a small sphere of it in water has no strong, clear peak between 0.5 and 5 eV, but rises to 41 μm² per μm³ by 5 eV. The sphere's plasmon needs ε₁ near −3.5 and a small ε₂.", "From 2.25 eV to 3.02 eV, ε₁ is negative for one polarisation and positive for another, and that is the widest of several such stretches. But to count as hyperbolic it has to be larger in size than ε₂ in both, and no such range is 0.05 eV wide. Within that stretch it comes nearest at 2.60 eV, where ε is −8.7 + 42i along a, 7.7 + 37i along b and 5.9 + 35i along c."]}, "run_times": {"this_property": ["r²SCAN single point with independent-particle optics (8 atoms, 504 k-points, 252-point k-mesh for the optics, 144 bands, k·p interpolation between the k-points): 2.2 min on 4 vCPUs (Intel Xeon)."]}}